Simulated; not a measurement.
{"formula": "Mn2FeIrP2", "space_group": "Pmc2_1", "property": "plasma frequency and Fermi velocity", "method": {"name": "r²SCAN", "program": "The DFT code and BoltzTraP2 26.3.1", "known_error": "In our tests on 28 metals, its plasma frequencies missed the measured ones by 13% in the median and were mostly too high, most of all in the magnets Fe and FeSn, at 1.7 and 2.6 times the measured."}, "notes": ["BoltzTraP2 interpolated the bands from 315 irreducible k-points. The sums over the Fermi surface are at 300 K, without spin–orbit coupling. The plasma frequency is Drude's, unscreened. All electrons are taken to have one mean free path λ, which isn't calculated. Correlations that make electrons heavier are left out.", "These are the figures of the magnetic order that is given, and can change much with that order.", "The remaining notes are on the crystal's structure and ground state.", "r²SCAN puts the magnetic metals Cr, Fe and Co too low in energy beside many of their compounds, so one that has been made can seem unstable, most of all where that element is among its competing phases.", "r²SCAN can give a metal moments that are too large, or that the real one lacks, and can choose the wrong order.", "r²SCAN's large moments on Mn made several metals' volumes over 5% too large in our tests."], "structure": {"cell": {"a": 3.706, "b": 6.817, "c": 6.116}, "sites": [["Mn", "2a", 0, 0.0775, 0], ["Mn", "2b", 0.5, 0.4199, 0.0429], ["Fe", "2a", 0, 0.318, 0.3729], ["Ir", "2b", 0.5, 0.1841, 0.6737], ["P", "2a", 0, 0.3869, 0.7397], ["P", "2b", 0.5, 0.1403, 0.2918]], "relaxed_in": "r²SCAN", "starting_structure": "a calculated one, made by putting other elements into a structure from the Materials Project or the Crystallography Open Database and relaxing it with the learned potential PET-OMat"}, "values": {"plasma_frequency_eV": 1.63, "rms_fermi_velocity_1e5_m_per_s": 1.45, "resistivity_times_mean_free_path_1e-16_ohm_m2": 31.4, "lowest_plasma_frequency_eV": 0.57, "highest_plasma_frequency_eV": 2.11, "resistivity_times_mean_free_path_along_best_axis_1e-16_ohm_m2": 20.1, "resistivity_times_mean_free_path_along_worst_axis_1e-16_ohm_m2": 211}, "ground_state": {"method": "r²SCAN", "program": "dft", "energy_above_hull_meV_per_atom": 19, "magnetic_order": "antiferromagnetic"}, "notes_on_the_results": {"notes": ["The plasma frequency is 2.11 eV along a, 1.79 along c and 0.57 along b, with a root mean square of 1.63. On their own k-mesh, these sums have 0.62 states per eV and atom at the Fermi level.", "The resistivity times λ is 20.1 × 10⁻¹⁶ Ω m² along a, 24.4 along c and 211 along b, with a harmonic mean of 31.4."]}, "run_times": {"this_property": ["r²SCAN single point with band energies, 5 runs (24 atoms, 294 k-points, spin-polarised): from 61 s (bands at 60 k-points) to 3.5 min (bands at 320 k-points) on 16 vCPUs (AMD EPYC), summing to 12 min.", "BoltzTraP2, band interpolation and Boltzmann transport, 3 runs (24 atoms, 18 bands): from 4 s (60 irreducible k-points) to 6 s (315 irreducible k-points) on 4 vCPUs (AMD EPYC), summing to 14 s.", "Together these used 3.3 vCPU-hours."]}}